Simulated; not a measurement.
{"formula": "Ni15GaSi4", "space_group": "P4/mmm", "property": "electric field gradients and quadrupole couplings", "method": {"name": "r²SCAN", "program": "our DFT code", "known_error": "In our tests on 74 crystals, none a known magnet or with a U, 83 quadrupole couplings lay typically 10% from the measured ones, but small ones can be far off, and in four salts with nearly degenerate d orbitals Fe's Mössbauer splittings were mostly 1.6 to 3 times too large."}, "notes": ["The gradients are for atoms at rest. Vzz is the tensor's principal value of largest size. A coupling is the size of eQVzz/h, for the isotope's tabulated quadrupole moment Q (Stone, IAEA, INDC(NDS)-0833, 2021). A site's number counts its element's sites in the structure's order.", "The gradients are those of the magnetic state, whose order, uneven filling of the orbitals or slight distortion can give a site a gradient or an asymmetry that the structure's symmetry forbids. Where it makes a site's atoms differ, the largest is given. An NQR line leaves out the hyperfine field of that order, which would split it."], "caution": "Some of these results are doubtful; see the notes after them.", "values": {"sites": {"Ni1": {"Vzz_1e21_V_per_m2": -2.15, "asymmetry": 0.0, "isotope": "61Ni", "quadrupole_coupling_size_MHz": 8.42, "highest_NQR_line_MHz": 4.21}, "Ni2": {"Vzz_1e21_V_per_m2": -4.9, "asymmetry": 0.05, "isotope": "61Ni", "quadrupole_coupling_size_MHz": 19.2, "highest_NQR_line_MHz": 9.61}, "Ni3": {"Vzz_1e21_V_per_m2": -4.46, "asymmetry": 0.0, "isotope": "61Ni", "quadrupole_coupling_size_MHz": 17.5, "highest_NQR_line_MHz": 8.73}, "Ni4": {"Vzz_1e21_V_per_m2": -5.01, "asymmetry": 0.0, "isotope": "61Ni", "quadrupole_coupling_size_MHz": 19.6, "highest_NQR_line_MHz": 9.8}, "Ni5": {"Vzz_1e21_V_per_m2": -3.53, "asymmetry": 0.05, "isotope": "61Ni", "quadrupole_coupling_size_MHz": 13.8, "highest_NQR_line_MHz": 6.92}, "Ni6": {"Vzz_1e21_V_per_m2": -4.66, "asymmetry": 0.02, "isotope": "61Ni", "quadrupole_coupling_size_MHz": 18.3, "highest_NQR_line_MHz": 9.13}, "Ga": {"Vzz_1e21_V_per_m2": 0.64, "asymmetry": 0.0, "Vzz_axis": "along c", "isotope": "69Ga", "quadrupole_coupling_size_MHz": 2.66, "highest_NQR_line_MHz": 1.33}, "Si1": {"Vzz_1e21_V_per_m2": -0.16, "asymmetry": 0.0}, "Si2": {"Vzz_1e21_V_per_m2": -0.01}}}, "structure": {"cell": {"a": 3.48, "c": 17.396}, "sites": [["Ni", "1a", 0, 0, 0], ["Ni", "2e", 0, 0.5, 0.5], ["Ni", "2g", 0, 0, 0.2032], ["Ni", "2g", 0, 0, 0.4009], ["Ni", "4i", 0, 0.5, 0.1044], ["Ni", "4i", 0, 0.5, 0.3017], ["Ga", "1c", 0.5, 0.5, 0], ["Si", "2h", 0.5, 0.5, 0.201], ["Si", "2h", 0.5, 0.5, 0.4006]], "relaxed_in": "r²SCAN", "starting_structure": "a guess, made by putting other elements into another crystal's structure, and relaxing or resizing it with learned potentials"}, "ground_state": {"method": "r²SCAN", "program": "our DFT code", "energy_above_hull_meV_per_atom": 0, "magnetic_order": "ferromagnetic", "kind_of_order_is_decided_in_this_method": false}, "notes_on_the_results": {"notes": ["By Löwdin's projections, Ga's p orbital along the axis of Vzz holds 0.88 electrons, and the two across it 0.87 each on average. These counts move charge from anions to cations, so they compare only between sites with like neighbours, and to about 0.03 electron. In our tests an imbalance of under 0.2 electron followed the gradient poorly.", "The gradient at Ni1, Ni2, Ni3, Ni4, Ni5 and Ni6 is less sure than the known error says. In our repeats of gradients over 0.3 × 10²¹ V/m² that passed our other checks, our DFT code's and VASP's sizes differed by over a quarter at 17 of 48 sites of Ni and 12 of 44 of Ir, against 4% of all others.", "At Ni1, Ni2, Ni3, Ni4, Ni5, Ni6, Si1 and Si2, a coarser mesh of k-points may change the gradient by up to a quarter, or by 0.04 × 10²¹ V/m² where it is small.", "At Si2 the asymmetry comes out as 0.00. Only Vzz is given as a value, and it shows only that the gradient is near zero, since in a metal so small a one may be mostly the k-mesh's noise.", "The remaining notes are on the crystal's structure and ground state.", "The magnetic order is undecided, since the lowest states are too close to rank with confidence. DFT often gives a metal weak moments that the real one lacks, so this one's may not be real."]}, "run_times": {"this_property": ["Our DFT code, r²SCAN single point with electric field gradients, 2 runs (20 atoms, spin-polarised): 67 s (392 k-points) and 1.8 min (900 k-points) on 16 vCPUs (AMD EPYC).", "Our DFT code, r²SCAN single point (20 atoms, 1,024 k-points, spin-polarised): 2.7 min on 16 vCPUs (AMD EPYC).", "Together these used 90 vCPU-minutes."]}}